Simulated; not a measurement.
{"material": "amorphous SiO₂/largely crystalline HfO₂ with an oxide layer of 50% Al and 50% Ca, at 3.6×10¹⁴ cations/cm²", "family": "thinner and thicker dipole layers between amorphous silica and largely crystalline hafnia", "design": {"dopant": "Al", "codopant": "Ca", "share": 50, "cations": 4}, "added_cations_1e14_per_cm2": {"Al": 1.81, "Ca": 1.81}, "method": "Learned potentials made this structure. NEP89 quenched the two films, and PET-MAD relaxed them, and then, with every mass set to 25 u, melted the middle of the stack at 5000 K, held it at 3200 K for 4.5 ps, cooled it to 1400 K in 9 ps and then to 100 K, and relaxed it. r²SCAN at 500 eV (PAW, Γ point, dipole correction) then relaxed it for up to 12 steps, towards 0.12 eV/Å. Atoms tagged 0 stayed where the potentials put them, and those tagged 2 moved as one body. The undoped stacks' and crystalline oxides' values were calculated beforehand in the DFT code, with the same PAW files. A threshold shift is the vacuum step of a blank, which is the same stack with a layer of HfO₂, less this stack's. The blank's layer has as many cations as this one. What HSE06 adds to the blank is taken from a blank with eight. No cell was tested for whether bonds still join the silica to the hafnia.", "check_against_measurements": "At this dose the method failed its check. With La, Al and Y, mean shifts from the blank were 0.165 V off, where predicting no shift gives 0.166, though the three came out in the measured order. From the stack with no layer, which wasn't the check's zero, they were 0.05 V off. The measured values were interpolated or scaled from other doses, and the other elements and quantities are unchecked at this one. Measured with Al alone, in other stacks: +40 mV for each 10¹⁴/cm² (Suarez-Segovia et al., IEEE Electron Device Letters), and +0.12 V for 0.56 nm of its oxide (Zheng et al., IEEE Transactions on Electron Devices, 2022). No measured shift was compared for Ca.", "limits": "There is no silicon channel, gate metal or fixed charge, and the layer was put at the interface by hand. The potentials have no explicit long-range electrostatics. PET-MAD's energies favour large dipoles more than r²SCAN's do, so it probably exaggerates differences between layers. The slab's free faces can set its gap. The melt's height is fixed by an assumed volume for each oxide, which the added thickness mostly repeats.", "note": "This is one small glass. Its step scatters from glass to glass by 0.6 to 1.2 V, depending on the layer, so only the mean of many is a prediction. A state's shares are as the DFT code divides it among the atoms, and another division would give other shares.", "zero_of_the_shifts": "The blank only adds HfO₂ to HfO₂, which should shift nothing, yet its vacuum step lies 0.21 ± 0.05 V from that of the stack with no layer, for an unknown cause. So the zero of these shifts is unsure by about that much, and those from the blank were mostly more negative than the measured ones.", "threshold_shift_of_all_cells_V": {"mean": -0.305, "standard_error": 0.076, "cells": 128, "mean_from_the_stack_with_no_layer": -0.091}, "r2SCAN": {"vacuum_step_hafnia_less_silica_eV": -1.954, "slab_gap_eV": 4.129, "highest_filled_state_shares": {"Si": 0.02, "O": 0.95, "Hf": 0.02, "Ca": 0.01, "Al": 0.0}, "lowest_empty_state_shares": {"Si": 0.0, "O": 0.39, "Hf": 0.6, "Ca": 0.0, "Al": 0.01}, "threshold_shift_V": -0.261, "largest_force_left_eV_per_angstrom": 0.077, "dopants": {"Al": {"effective_coordination_number": 3.79, "oxygen_bond_angstrom": 1.746, "share_of_its_oxygens_on_Si": 0.25, "share_of_its_oxygens_on_Hf": 0.88}, "Ca": {"effective_coordination_number": 3.81, "oxygen_bond_angstrom": 2.274, "share_of_its_oxygens_on_Si": 0.62, "share_of_its_oxygens_on_Hf": 0.62}}, "Si_O_Si_bridges": 38, "oxygens_on_one_Si": 20, "O_O_bonds": 0}, "structure_from_the_learned_potentials": {"cell_angstrom": [10.5, 10.5, 28.0], "elements": "Si O Si Si Si O O Si O O Si O O O O O Si O Si O O O O Si O Si Si O O O O Si O O O Si Si Si O O O Si Si Si Si O Si O O O O O O Si O O Si O O O O O O O O O Si O O Si O O Hf Hf O O O O Hf O Hf O O O O O O O Hf O O O O Hf Hf O O O Hf Hf O O Hf Hf O O O Hf O O O O O O O Hf Hf O Hf O O O O O O O O Hf O Hf O Hf Hf O O Hf O Hf O Hf O Hf Hf O O O O O Ca Al O Al Ca", "tags": "000101000001100001110101011000110100001110110110101011000011010011101011212221211122111211212222122122212211221122212211112211121211211221221111111111111", "positions_angstrom": [[4.517, 4.554, 6.39], [3.075, 4.313, 7.083], [4.161, 9.939, 6.407], [7.528, 7.824, 12.471], [8.043, 7.101, 6.473], [3.863, 0.642, 10.558], [4.951, 3.144, 5.733], [3.866, 0.668, 8.888], [1.1, 3.578, 8.75], [8.564, 9.489, 8.838], [5.426, 1.963, 6.75], [9.33, 0.058, 11.05], [9.81, 0.251, 13.77], [9.339, 2.092, 8.478], [1.422, 2.11, 6.643], [8.844, 5.83, 5.876], [1.598, 0.598, 7.223], [0.381, 8.788, 12.323], [2.663, 10.474, 11.508], [8.203, 8.127, 11.028], [9.036, 8.365, 6.535], [4.991, 4.391, 11.914], [6.899, 2.22, 7.316], [9.045, 3.772, 11.94], [2.257, 0.732, 8.702], [6.273, 5.22, 11.351], [9.178, 9.132, 10.26], [7.51, 6.721, 7.97], [4.508, 1.939, 8.104], [8.569, 0.456, 6.581], [1.406, 6.552, 11.313], [1.115, 8.096, 11.05], [5.689, 4.797, 7.497], [0.998, 4.719, 14.999], [2.621, 10.382, 6.188], [6.006, 6.187, 8.269], [9.541, 4.578, 6.592], [8.461, 1.982, 7.097], [6.853, 9.091, 13.099], [5.939, 5.789, 9.848], [0.056, 8.364, 9.862], [9.264, 9.726, 7.371], [3.89, 4.342, 13.105], [2.701, 10.184, 14.563], [1.624, 3.633, 7.197], [1.26, 0.826, 11.855], [10.133, 0.787, 12.229], [5.227, 0.574, 5.935], [6.576, 6.533, 12.241], [0.638, 4.596, 6.332], [2.271, 2.978, 16.621], [5.017, 7.252, 7.548], [1.342, 9.52, 15.006], [7.683, 8.32, 16.479], [9.304, 4.631, 8.225], [4.519, 5.859, 5.399], [5.155, 7.275, 5.922], [0.322, 10.137, 7.416], [9.682, 4.77, 13.059], [6.907, 4.605, 14.121], [6.736, 7.377, 5.538], [5.145, 10.431, 18.357], [4.384, 8.617, 5.5], [4.37, 9.854, 8.046], [9.971, 6.482, 16.294], [9.985, 3.823, 10.641], [0.971, 6.173, 15.68], [8.979, 3.137, 6.075], [0.936, 7.012, 14.256], [10.008, 3.449, 9.11], [6.525, 9.44, 16.202], [9.482, 2.282, 12.497], [3.773, 2.947, 21.081], [2.272, 6.271, 18.55], [9.016, 1.536, 20.596], [3.775, 1.575, 22.555], [2.026, 4.065, 20.779], [0.487, 8.149, 18.918], [0.274, 2.951, 21.076], [7.197, 2.821, 19.063], [5.565, 1.84, 18.244], [3.856, 5.249, 18.864], [5.522, 1.537, 20.595], [3.771, 6.835, 22.526], [4.458, 3.484, 14.41], [5.481, 7.184, 17.579], [4.971, 1.735, 16.228], [2.028, 9.322, 20.767], [5.785, 5.493, 18.454], [7.557, 4.172, 11.425], [7.274, 4.396, 22.6], [0.512, 5.401, 18.568], [3.77, 4.393, 22.601], [0.276, 8.205, 21.047], [5.522, 5.543, 22.165], [9.022, 4.062, 20.784], [7.17, 1.557, 14.384], [3.779, 9.631, 22.585], [9.026, 0.281, 22.173], [10.257, 8.683, 14.16], [5.521, 4.063, 20.789], [0.276, 4.395, 22.594], [7.276, 8.202, 21.051], [8.44, 5.591, 14.724], [0.273, 6.835, 22.519], [5.519, 6.79, 20.573], [3.788, 2.558, 18.955], [9.408, 6.566, 18.382], [5.531, 9.32, 20.77], [2.026, 6.795, 20.569], [2.424, 3.665, 12.709], [3.328, 5.814, 13.47], [7.271, 1.577, 22.556], [0.278, 9.633, 22.585], [0.275, 1.576, 22.546], [8.485, 0.678, 15.57], [3.778, 8.203, 21.049], [7.271, 6.835, 22.528], [1.424, 5.428, 12.941], [5.731, 4.012, 17.159], [9.876, 1.797, 16.367], [7.406, 6.922, 15.759], [9.018, 6.792, 20.57], [7.28, 9.632, 22.59], [7.98, 5.211, 18.418], [8.422, 3.996, 16.05], [1.888, 0.209, 17.942], [2.025, 5.543, 22.158], [8.76, 7.326, 13.486], [7.271, 2.949, 21.082], [0.095, 2.778, 18.878], [6.47, 3.191, 15.42], [9.023, 5.543, 22.16], [2.17, 6.67, 16.605], [7.427, 1.701, 16.993], [5.528, 0.281, 22.174], [2.029, 1.539, 20.594], [8.797, 3.095, 17.836], [9.026, 9.32, 20.768], [2.029, 0.281, 22.171], [3.265, 8.275, 18.726], [1.908, 2.108, 18.329], [4.724, 8.97, 17.2], [3.896, 9.53, 15.444], [2.401, 9.048, 10.78], [8.111, 8.128, 18.037], [3.304, 10.107, 12.995], [2.612, 1.291, 14.703], [0.698, 2.564, 14.725], [3.552, 2.475, 15.578], [8.95, 9.168, 15.758], [1.816, 9.286, 18.829], [5.585, 10.408, 14.068]]}, "structure_after_r2SCAN": {"cell_angstrom": [10.5, 10.5, 28.0], "elements": "Si O Si Si Si O O Si O O Si O O O O O Si O Si O O O O Si O Si Si O O O O Si O O O Si Si Si O O O Si Si Si Si O Si O O O O O O Si O O Si O O O O O O O O O Si O O Si O O Hf Hf O O O O Hf O Hf O O O O O O O Hf O O O O Hf Hf O O O Hf Hf O O Hf Hf O O O Hf O O O O O O O Hf Hf O Hf O O O O O O O O Hf O Hf O Hf Hf O O Hf O Hf O Hf O Hf Hf O O O O O Ca Al O Al Ca", "tags": "000101000001100001110101011000110100001110110110101011000011010011101011212221211122111211212222122122212211221122212211112211121211211221221111111111111", "positions_angstrom": [[4.517, 4.554, 6.39], [3.075, 4.313, 7.083], [4.161, 9.939, 6.407], [7.673, 7.794, 12.506], [8.043, 7.101, 6.473], [3.897, 0.652, 10.549], [4.951, 3.144, 5.733], [3.866, 0.668, 8.888], [1.1, 3.578, 8.75], [8.564, 9.489, 8.838], [5.426, 1.963, 6.75], [9.407, 0.036, 11.056], [9.924, 0.221, 13.794], [9.339, 2.092, 8.478], [1.422, 2.11, 6.643], [8.844, 5.83, 5.876], [1.598, 0.598, 7.223], [0.468, 8.766, 12.32], [2.738, 10.46, 11.518], [8.3, 8.107, 11.043], [9.036, 8.365, 6.535], [5.1, 4.396, 11.941], [6.899, 2.22, 7.316], [9.117, 3.749, 11.955], [2.257, 0.732, 8.702], [6.357, 5.242, 11.355], [9.234, 9.123, 10.243], [7.51, 6.721, 7.97], [4.508, 1.939, 8.104], [8.569, 0.456, 6.581], [1.471, 6.537, 11.309], [1.185, 8.085, 11.034], [5.689, 4.797, 7.497], [1.111, 4.665, 14.99], [2.621, 10.382, 6.188], [6.006, 6.187, 8.269], [9.541, 4.578, 6.592], [8.461, 1.982, 7.097], [7.05, 9.078, 13.167], [5.974, 5.798, 9.858], [0.127, 8.376, 9.845], [9.264, 9.726, 7.371], [4.007, 4.336, 13.135], [2.905, 10.177, 14.568], [1.624, 3.633, 7.197], [1.338, 0.805, 11.887], [10.206, 0.758, 12.245], [5.227, 0.574, 5.935], [6.671, 6.544, 12.256], [0.638, 4.596, 6.332], [2.45, 2.984, 16.642], [5.017, 7.252, 7.548], [1.553, 9.48, 14.974], [7.944, 8.298, 16.557], [9.304, 4.631, 8.225], [4.519, 5.859, 5.399], [5.155, 7.275, 5.922], [0.322, 10.137, 7.416], [9.81, 4.731, 13.053], [7.099, 4.642, 14.184], [6.736, 7.377, 5.538], [5.381, 10.462, 18.374], [4.384, 8.617, 5.5], [4.37, 9.854, 8.046], [10.203, 6.415, 16.378], [10.031, 3.796, 10.643], [1.165, 6.113, 15.688], [8.979, 3.137, 6.075], [1.064, 6.957, 14.266], [10.008, 3.449, 9.11], [6.834, 9.481, 16.264], [9.529, 2.245, 12.492], [4.065, 2.982, 21.116], [2.548, 6.326, 18.562], [9.308, 1.571, 20.631], [4.067, 1.61, 22.59], [2.318, 4.1, 20.814], [0.781, 8.18, 18.953], [0.566, 2.985, 21.111], [7.469, 2.83, 19.105], [5.815, 1.874, 18.302], [4.134, 5.312, 18.909], [5.813, 1.571, 20.63], [4.063, 6.869, 22.561], [4.62, 3.493, 14.429], [5.746, 7.244, 17.616], [5.15, 1.792, 16.291], [2.32, 9.356, 20.802], [6.061, 5.544, 18.491], [7.638, 4.186, 11.444], [7.565, 4.43, 22.634], [0.806, 5.437, 18.694], [4.062, 4.427, 22.636], [0.568, 8.24, 21.082], [5.813, 5.578, 22.2], [9.314, 4.097, 20.819], [7.332, 1.552, 14.435], [4.071, 9.666, 22.62], [9.318, 0.315, 22.208], [10.433, 8.655, 14.174], [5.813, 4.098, 20.824], [0.567, 4.43, 22.629], [7.568, 8.236, 21.086], [8.665, 5.567, 14.778], [0.564, 6.87, 22.554], [5.811, 6.825, 20.608], [4.047, 2.613, 18.996], [9.681, 6.548, 18.448], [5.822, 9.354, 20.805], [2.318, 6.829, 20.604], [2.559, 3.636, 12.717], [3.415, 5.799, 13.487], [7.562, 1.612, 22.592], [0.57, 9.667, 22.62], [0.567, 1.611, 22.581], [8.582, 0.595, 15.635], [4.069, 8.237, 21.084], [7.562, 6.87, 22.563], [1.522, 5.383, 12.918], [5.989, 4.051, 17.214], [10.016, 1.691, 16.414], [7.658, 6.906, 15.833], [9.309, 6.826, 20.605], [7.572, 9.666, 22.625], [8.254, 5.201, 18.45], [8.638, 3.947, 16.068], [2.158, 0.251, 17.97], [2.317, 5.578, 22.193], [8.91, 7.284, 13.5], [7.563, 2.983, 21.117], [0.356, 2.795, 18.901], [6.658, 3.208, 15.462], [9.315, 5.577, 22.195], [2.394, 6.577, 16.589], [7.597, 1.692, 17.039], [5.82, 0.315, 22.209], [2.321, 1.573, 20.629], [9.037, 3.04, 17.842], [9.318, 9.355, 20.803], [2.321, 0.316, 22.206], [3.532, 8.321, 18.719], [2.174, 2.142, 18.378], [4.992, 9.021, 17.196], [4.145, 9.563, 15.426], [2.484, 9.032, 10.793], [8.369, 8.119, 18.117], [3.445, 10.115, 12.98], [2.809, 1.282, 14.733], [0.845, 2.482, 14.795], [3.733, 2.483, 15.602], [9.217, 9.111, 15.824], [2.092, 9.331, 18.86], [5.746, 10.478, 13.933]]}, "run_times": ["melt and quench of 2 cells with the learned potential PET-MAD, 64 runs (153 atoms): 3,004 to 7,152 s each on 4 vCPUs (AMD EPYC).", "r²SCAN relaxation, 128 runs (153 atoms): 80 to 699 s each on 16 vCPUs (AMD EPYC, Intel Xeon).", "HSE06 single point, 4 runs (153 atoms): 375 to 753 s each on 16 vCPUs (AMD EPYC, Intel Xeon)."]}